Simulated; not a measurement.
{"formula": "Ca2Pt5Ag5", "space_group": "Pmmm", "property": "optical response and colour of a metal", "method": {"name": "r²SCAN", "program": "dft", "known_error": "In our tests on 21 metals, its reflectance near 633 nm missed the measured one by 4 percentage points in the median, but by 19 to 28 in copper, TiN and AuAl₂, and in an earlier test by 38 in VN."}, "notes": ["The spectrum is that of independent particles, without local fields or spin–orbit coupling. The free electrons' damping isn't calculated, but taken as 0.1 eV. The transitions between bands are smeared by 0.1 eV, and their lifetimes, which would smooth peaks and dips, are left out.", "A reflectance is a flat surface's at normal incidence, and the colour is that of its mirror reflection in daylight. They and ε are means over polarisations. The film is free-standing and has that mean ε, and the sunlight is AM1.5G. The sphere is far smaller than the wavelength, and a value for a range is a mean over photon energy.", "r²SCAN puts the filled d bands of Ag too high, so any transitions from them begin too low, in a true metal by some tenths of an eV.", "The lowest plasmon is taken as the first energy at which ε₁ rises through zero with an ε₂ under 2, or under 5 if that zero is sharp."], "structure": {"cell": {"a": 4.531, "b": 5.427, "c": 9.386}, "sites": [["Ca", "1a", 0, 0, 0], ["Ca", "1g", 0, 0.5, 0.5], ["Pt", "1d", 0.5, 0, 0.5], ["Pt", "4v", 0.5, 0.2529, 0.256], ["Ag", "1f", 0.5, 0.5, 0], ["Ag", "2q", 0, 0, 0.3319], ["Ag", "2r", 0, 0.5, 0.1707]], "relaxed_in": "r²SCAN", "starting_structure": "a guess, made by putting other elements into a known structure and scaling its cell"}, "values": {"unscreened_plasma_energy_of_free_electrons_eV": 4.53, "least_unscreened_plasma_energy_over_polarisations_eV": 4.12, "polarisation_of_plasmon_and_onset": "along b", "lowest_plasmon_eV": null, "interband_onset_eV": null, "reflectance_percent": {"450 nm": 56, "550 nm": 59, "633 nm": 61, "650 nm": 61}, "permittivity_at_633_nm": {"ε1": -5.7, "ε2": 21}, "interband_ε2": {"0.5 eV": 25, "0.75 eV": 19, "1 eV": 25, "1.25 eV": 29, "1.5 eV": 28, "2 eV": 20, "3 eV": 10, "5 eV": 4.6}, "plasmonic_quality_−ε1/ε2_at_633_nm": 0.27, "colour_CIELAB": {"L*": 81, "a*": 0, "b*": 3, "C*": 3}, "sunlight_absorbed_by_an_opaque_piece_percent": 40, "daylight_through_a_10_nm_film_percent": 24, "width_of_hyperbolic_range_eV": 0.0, "absorption_of_a_small_sphere_in_water_um2_per_um3": {"400 to 700 nm": 19, "700 to 1350 nm": 4.7}, "mean_interband_ε2_from_800_to_2500_nm": 25}, "ground_state": {"method": "r²SCAN", "program": "dft", "energy_above_hull_meV_per_atom": 161, "magnetic_order": "none"}, "notes_on_the_results": {"notes": ["The free electrons' plasma energy is 4.53 eV (4.7 along a, 4.8 along b and 4.1 along c). The plasmon is given for light polarised along b, where the crystal conducts best. That polarisation's ε₁ first rises through zero at 5.54 eV, but with an ε₂ of 3.6 that is too damped to count as a plasmon. With such a loss a zero counts only if its width is under a fifth of its energy, and this one's width is 3.67 eV. That polarisation has no plasmon up to 24 eV.", "Up to 8 eV, the mean ε₂ of the transitions between bands has a local peak of 29 at 1.3 eV. For light polarised along b, the ε₂ of the transitions between bands is already over 1 at 0.3 eV, the lowest energy that is looked at, so no onset is given.", "At 633 nm, by axis, ε is −6.3 + 30i along a, −10 + 15i along b and −0.46 + 19i along c. Depending on the polarisation, it reflects 64% along a, 66% along b and 54% along c, a contrast of 12 points.", "The absorption of a small sphere of it in water has no strong, clear peak between 0.5 and 5 eV, but rises to 86 μm² per μm³ by 5 eV. The sphere's plasmon needs ε₁ near −3.5 and a small ε₂.", "From 5.55 eV to 7.02 eV, ε₁ is negative for one polarisation and positive for another, and that is the widest of several such stretches. But to count as hyperbolic it has to be larger in size than ε₂ in both, and no such range is 0.05 eV wide. Within that stretch it comes nearest at 6.40 eV, where ε is −0.77 + 2.6i along a, 1.0 + 3.8i along b and 0.59 + 3.8i along c."]}, "run_times": {"this_property": ["r²SCAN single point with independent-particle optics (12 atoms, 252 k-points, 126-point k-mesh for the optics, 206 bands, k·p interpolation between the k-points): 4.3 min on 4 vCPUs (Intel Xeon)."]}}